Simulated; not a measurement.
{"formula": "RbCr5S8", "space_group": "C2/m", "property": "magnetic ordering temperature, exchange couplings and magnons", "method": {"name": "r²SCAN fit to collinear orders' energies, with a classical Monte Carlo", "program": "The DFT code and UppASD 6.0.2", "known_error": "On insulators in our tests, it came within a quarter of the measured ordering temperature for 8 of 17, and was mostly too high."}, "notes": ["These values belong to the calculated collinear order, which may well not be the real one, and another order would have others.", "The couplings are from the energies of collinear orders, with the relaxed crystal held. 24 runs were made, in cells of up to 28 atoms. The k-meshes have 16 to 40 points.", "The Curie–Weiss temperature is much rougher than an ordering temperature, and can have the wrong sign where couplings compete.", "A coupling's neighbours are the number of such pairs that an atom of its first site has, on average.", "With the same couplings, quantum spins S would have mean-field and Curie–Weiss temperatures (S + 1)/S times as large as these classical ones.", "For Cr, Mn, Fe and Ni, r²SCAN's couplings are about 1.2 to 2.2 times too strong (judging by Alaei et al., arXiv:2504.15764). Classical spins order too low, which partly hides that in the temperature.", "An element's sites are numbered as they come in the structure.", "The remaining notes are on the crystal's structure and ground state.", "r²SCAN can choose the wrong magnetic order, or give one to a crystal that really has none."], "caution": "The crystal's structure or ground state is in some doubt; see the notes after the results.", "structure": {"cell": {"a": 18.008, "b": 3.501, "c": 8.736, "beta": 105.38}, "sites": [["Rb", "2a", 0, 0, 0], ["Cr", "2d", 0, 0.5, 0.5], ["Cr", "4i", 0.1607, 0, 0.481], ["Cr", "4i", 0.2051, 0, 0.8331], ["S", "4i", 0.0761, 0, 0.6496], ["S", "4i", 0.2605, 0, 0.3414], ["S", "4i", 0.3281, 0, 0.015], ["S", "4i", 0.4126, 0, 0.6665]], "relaxed_in": "r²SCAN", "starting_structure": "a measured one from the Crystallography Open Database"}, "values": {"neel_temperature_K": 134, "mean_field_temperature_K": 257, "curie_weiss_temperature_K": 61, "model_keeps_the_order": null, "magnon_bandwidth_meV": null, "mean_spins_with_what_they_induce_μB": {"Cr1": 3.0, "Cr2": 3.0, "Cr3": 3.0}, "chief_couplings": [{"pair": "Cr2–Cr3", "distance_Å": 2.97, "neighbours": 1, "spins": "opposed", "J_meV": -23.5}, {"pair": "Cr2–Cr3", "distance_Å": 4.47, "neighbours": 2, "spins": "parallel", "J_meV": 2.2}, {"pair": "Cr2–Cr3", "distance_Å": 4.59, "neighbours": 2, "spins": "opposed", "J_meV": 1.0}, {"pair": "Cr3–Cr3", "distance_Å": 3.42, "neighbours": 2, "spins": "parallel", "J_meV": 13.5}, {"pair": "Cr3–Cr3", "distance_Å": 3.5, "neighbours": 2, "spins": "parallel", "J_meV": 10.6}, {"pair": "Cr1–Cr2", "distance_Å": 3.42, "neighbours": 4, "spins": "parallel", "J_meV": 5.1}, {"pair": "Cr1–Cr2", "distance_Å": 6.07, "neighbours": 2, "spins": "opposed", "J_meV": -2.2}, {"pair": "Cr1–Cr1", "distance_Å": 3.5, "neighbours": 2, "spins": "parallel", "J_meV": -1.2}, {"pair": "Cr2–Cr2", "distance_Å": 3.5, "neighbours": 2, "spins": "parallel", "J_meV": 9.5}, {"pair": "Cr2–Cr2", "distance_Å": 3.6, "neighbours": 2, "spins": "opposed", "J_meV": -2.0}, {"pair": "Cr2–Cr2", "distance_Å": 5.88, "neighbours": 1, "spins": "parallel", "J_meV": -6.6}, {"pair": "Cr1–Cr3", "distance_Å": 4.41, "neighbours": 4, "spins": "opposed", "J_meV": 0.45}]}, "ground_state": {"method": "r²SCAN", "program": "dft", "energy_above_hull_meV_per_atom": 0, "magnetic_order": "antiferromagnetic"}, "notes_on_the_results": {"notes": ["They are fitted to E = −Σ J e·e over pairs of unit vectors, so a positive J favours parallel spins. There are 16 couplings, out to 6.7 Å, which take in those of longer bonds. Of the couplings, 4 are too small to tell from none, and taken as none. The fit has no separate term for 3 bonds within that reach. The fit misses the energies by 0.19 meV per spin, where those energies span 45 meV per spin.", "All of one atom's couplings add up to: Cr1 +20.7, Cr2 +54.6, Cr3 +73.2 meV. In such a sum each counts as positive where it favours this order. In the model, parallel spins lie 20 meV per spin above this order, with the structure held.", "Cooled in UppASD, the model ends in a spiral or canted state, 0.05 meV per spin below this order. That gain is 0.2% of the cooled state's energy. In that state the Cr1–Cr2 pairs at 3.42 Å that are parallel in this order have a mean cosine of +0.85, and the Cr2–Cr2 pairs at 5.88 Å that are parallel in this order have a mean cosine of +0.45. The gain is under twice what the fit misses its own energies by, so it doesn't show which state is really lower.", "In a classical Monte Carlo (UppASD) the cooled state orders at 134 K, against 257 K in mean field. That state isn't the collinear order that was calculated, but is nearly level with it and has no net moment either, so its temperatures are taken for the crystal's.", "The remaining notes are on the crystal's structure and ground state.", "Without a U, the gap in r²SCAN of a compound with moments on an open d shell can be several times too narrow."]}, "run_times": {"this_property": ["r²SCAN single point, 16 runs (28 atoms, spin-polarised): from 8 s to 24 s (both of those: 24 k-points) on 16 vCPUs (AMD EPYC), summing to 4.0 min.", "r²SCAN single point, 8 runs (spin-polarised): from 14 s (14 atoms, 40 k-points) to 33 s (28 atoms, 16 k-points) on 4 vCPUs (AMD EPYC), summing to 2.7 min.", "UppASD, classical Heisenberg Monte Carlo temperature scan with the model's ground state (10 spins and 60 couplings per cell, supercells of some thousands of spins): 36 s on 16 vCPUs (AMD EPYC).", "Together these used 85 vCPU-minutes."]}}